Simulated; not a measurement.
{"formula": "Rb3PaPu3S8", "space_group": "R-3m", "property": "band gap", "method": {"name": "HSE06, without phonons or spin–orbit coupling", "program": "dft", "known_error": "We have no test on such magnets, and in our tests on four magnetic dioxides of actinides HSE06 missed the measured gap by 0.3 eV on average."}, "notes": ["Spin–orbit coupling, which is left out, splits a partly filled f shell, and may change this gap markedly.", "The remaining notes are on the crystal's structure and ground state.", "Few compounds of Pa have been made, so a missing competing phase is likelier than usual.", "A partly filled 5f shell has several states in r²SCAN, and a calculation can end in one that is up to 0.1 eV per atom above the lowest, with another gap and another ranking of the magnetic orders.", "The ground state's moments on protactinium and plutonium are the spins alone, without the orbital moments that spin–orbit coupling brings. The real moments on protactinium and plutonium, and their order, may be quite different, or they may vanish.", "r²SCAN puts the filled 5f levels of protactinium and plutonium too high and the empty ones too low, so the real gap may be much wider than r²SCAN's.", "r²SCAN+rVV10 can choose the wrong magnetic order, or give one to a crystal that really has none."], "caution": "The crystal's structure or ground state is in some doubt; see the notes after the results.", "values": {"band_gap_eV": 1.62, "gap_type": "direct", "valence_top_at": "Γ", "conduction_bottom_at": "Γ", "least_direct_gap_eV": 1.62, "band_gap_with_spin_orbit_eV": null}, "structure": {"cell": {"a": 8.244, "c": 23.019}, "sites": [["Rb", "9d", 0.5, 0, 0.5], ["Pa", "3a", 0, 0, 0], ["Pu", "9e", 0.5, 0, 0], ["S", "6c", 0, 0, 0.2692], ["S", "18h", 0.1617, 0.8383, 0.0634]], "relaxed_in": "r²SCAN+rVV10", "starting_structure": "a calculated one from the Alexandria database"}, "ground_state": {"method": "r²SCAN+rVV10", "program": "dft", "energy_above_hull_meV_per_atom": 9, "band_gap_eV": 0.21, "band_gap_with_spin_orbit_eV": 0.17, "magnetic_order": "ferromagnetic", "kind_of_order_is_decided_in_this_method": false}, "notes_on_the_results": {"notes": ["Both edges belong to the majority spin.", "HSE06 with spin–orbit coupling isn't set up here for magnets. The change that the coupling makes in r²SCAN+rVV10 would leave a gap of 1.58 eV, but what it does to this partly filled shell there needn't hold in HSE06.", "The remaining notes are on the crystal's structure and ground state.", "The magnetic order is undecided, since the lowest states are too close to rank with confidence."]}, "run_times": {"this_property": ["HSE06 single point with band energies, 2 runs (15 atoms, 16 k-points, bands at 2 k-points, spin-polarised): 3.7 to 4.2 min each on 16 vCPUs (Intel Xeon).", "PBEsol+U single point, 6 runs (15 atoms, 9 k-points, spin-polarised): 31 s to 5.7 min each on 4 vCPUs (Intel Xeon), summing to 22 min.", "PBEsol+U search for the lowest filling of the orbitals (15 atoms, 9 k-points, spin-polarised, light settings): 3.2 min on 4 vCPUs (Intel Xeon).", "Together these used 3.8 vCPU-hours."]}}